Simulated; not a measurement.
{"formula": "Ba2FeF6", "space_group": "Cmce", "property": "infrared spectrum", "method": {"name": "r²SCAN+U (U = 2.5 eV on Fe), from the harmonic vibrations at Γ and the Born charges, with those charges from Berry phases, and with the electronic permittivity in HSE06", "program": "dft", "known_error": "In our tests of r²SCAN on 200 measured infrared and Raman lines of 41 crystals, half of the frequencies were within 1.6% and nine in ten within 7%, soft ones worst, but no intensity was compared with a measurement; none of those tests was on a magnet."}, "notes": ["In our tests HSE06's electronic permittivity was 5% below the measured one in MnO, and 7 to 25% below PBEsol+U's in four oxides.", "By symmetry, the optical modes are 5Ag + 7B1g + 6B2g + 6B3g, seen in Raman spectra alone; 8B1u + 7B2u + 6B3u, seen in infrared spectra alone; and 6Au, seen in neither.", "Only a few kinds of bond are examined in naming a mode's motion, so it may also stretch others.", "The lines are at their harmonic, transverse frequencies. Stability away from Γ wasn't calculated. Intensities are areas, averaged over directions and for a mole of the formula as it's written. A relative one has the largest as 100, and is null where symmetry forbids the line. Brackets give the direction of the field that is absorbed. Only the main shares of the kinetic energy are given.", "The remaining notes are on the crystal's structure and ground state.", "In our tests on five chlorides and bromides, the gap in r²SCAN with a U was up to 1.5 eV too narrow. We have tested no fluoride, whose gap may be several eV too narrow.", "r²SCAN+U can choose the wrong magnetic order, or give one to a crystal that really has none."], "caution": "Some of these results are doubtful; see the notes after them.", "structure": {"cell": {"a": 17.39, "b": 6.111, "c": 6.108}, "sites": [["Ba", "8d", 0.3395, 0, 0], ["Fe", "4a", 0, 0, 0], ["F", "8e", 0.25, 0.2454, 0.25], ["F", "16g", 0.0793, 0.1616, 0.838]], "relaxed_in": "r²SCAN+U (U = 2.5 eV on Fe)", "starting_structure": "a calculated one from the Open Quantum Materials Database"}, "values": {"infrared_active_lines": 21, "strongest_line_cm-1": 277, "its_intensity_km_per_mol": 292, "total_intensity_km_per_mol": 2011, "highest_polar_longitudinal_frequency_cm-1": 528, "lines": [{"frequency_cm-1": 37, "symmetry": "B1g", "relative_intensity": null, "raman_active": true, "kinetic_energy": "F 94%", "motion": "turns FeF₄ groups"}, {"frequency_cm-1": 42, "symmetry": "B2g", "relative_intensity": null, "raman_active": true, "kinetic_energy": "F 96%", "motion": "turns FeF₄ groups"}, {"frequency_cm-1": 57, "symmetry": "B1u (∥ c)", "relative_intensity": 11, "raman_active": false, "kinetic_energy": "F 46%, Fe 42%", "motion": "shifts FeF₄ groups"}, {"frequency_cm-1": 60, "symmetry": "B2u (∥ b)", "relative_intensity": 13, "raman_active": false, "kinetic_energy": "F 52%, Fe 43%", "motion": "shifts FeF₄ groups"}, {"frequency_cm-1": 79, "symmetry": "B1g", "relative_intensity": null, "raman_active": true, "kinetic_energy": "Ba 84%, F 16%"}, {"frequency_cm-1": 80, "symmetry": "B2g", "relative_intensity": null, "raman_active": true, "kinetic_energy": "Ba 85%"}, {"frequency_cm-1": 83, "symmetry": "Au", "relative_intensity": null, "raman_active": false, "kinetic_energy": "Ba 91%"}, {"frequency_cm-1": 87, "symmetry": "B3g", "relative_intensity": null, "raman_active": true, "kinetic_energy": "Ba 95%"}, {"frequency_cm-1": 101, "symmetry": "B1u (∥ c)", "relative_intensity": 7, "raman_active": false, "kinetic_energy": "Ba 52%, F 26%, Fe 22%"}, {"frequency_cm-1": 106, "symmetry": "B2u (∥ b)", "relative_intensity": 3, "raman_active": false, "kinetic_energy": "Fe 59%, Ba 21%, F 20%", "motion": "shifts FeF₄ groups"}, {"frequency_cm-1": 111, "symmetry": "Au", "relative_intensity": null, "raman_active": false, "kinetic_energy": "F 64%, Fe 33%", "motion": "shifts FeF₄ groups"}, {"frequency_cm-1": 112, "symmetry": "B1g", "relative_intensity": null, "raman_active": true, "kinetic_energy": "Ba 94%"}, {"frequency_cm-1": 113, "symmetry": "B1u (∥ c)", "relative_intensity": 0, "raman_active": false, "kinetic_energy": "Ba 50%, Fe 43%"}, {"frequency_cm-1": 136, "symmetry": "B3u (∥ a)", "relative_intensity": 63, "raman_active": false, "kinetic_energy": "F 64%, Ba 28%"}, {"frequency_cm-1": 138, "symmetry": "B2u (∥ b)", "relative_intensity": 0, "raman_active": false, "kinetic_energy": "Ba 85%"}, {"frequency_cm-1": 140, "symmetry": "Ag", "relative_intensity": null, "raman_active": true, "kinetic_energy": "Ba 91%"}, {"frequency_cm-1": 144, "symmetry": "B2g", "relative_intensity": null, "raman_active": true, "kinetic_energy": "Ba 99%"}, {"frequency_cm-1": 159, "symmetry": "B3u (∥ a)", "relative_intensity": 0, "raman_active": false, "kinetic_energy": "F 100%", "motion": "bends FeF₄ groups"}, {"frequency_cm-1": 166, "symmetry": "Ag", "relative_intensity": null, "raman_active": true, "kinetic_energy": "F 100%"}, {"frequency_cm-1": 175, "symmetry": "B3u (∥ a)", "relative_intensity": 2, "raman_active": false, "kinetic_energy": "F 96%"}, {"frequency_cm-1": 179, "symmetry": "Ag", "relative_intensity": null, "raman_active": true, "kinetic_energy": "F 100%"}, {"frequency_cm-1": 182, "symmetry": "B3u (∥ a)", "relative_intensity": 4, "raman_active": false, "kinetic_energy": "F 59%, Fe 37%", "motion": "bends FeF₄ groups"}, {"frequency_cm-1": 183, "symmetry": "B1u (∥ c)", "relative_intensity": 76, "raman_active": false, "kinetic_energy": "F 89%"}, {"frequency_cm-1": 192, "symmetry": "B2u (∥ b)", "relative_intensity": 99, "raman_active": false, "kinetic_energy": "F 85%"}, {"frequency_cm-1": 194, "symmetry": "B1g", "relative_intensity": null, "raman_active": true, "kinetic_energy": "F 89%", "motion": "turns FeF₄ groups"}, {"frequency_cm-1": 194, "symmetry": "B2g", "relative_intensity": null, "raman_active": true, "kinetic_energy": "F 89%", "motion": "turns FeF₄ groups"}, {"frequency_cm-1": 203, "symmetry": "B3g", "relative_intensity": null, "raman_active": true, "kinetic_energy": "F 100%"}, {"frequency_cm-1": 205, "symmetry": "Au", "relative_intensity": null, "raman_active": false, "kinetic_energy": "F 72%, Fe 25%", "motion": "bends FeF₄ groups"}, {"frequency_cm-1": 207, "symmetry": "B1u (∥ c)", "relative_intensity": 0, "raman_active": false, "kinetic_energy": "F 75%, Fe 22%"}, {"frequency_cm-1": 208, "symmetry": "B1g", "relative_intensity": null, "raman_active": true, "kinetic_energy": "F 97%"}, {"frequency_cm-1": 212, "symmetry": "B3g", "relative_intensity": null, "raman_active": true, "kinetic_energy": "F 96%"}, {"frequency_cm-1": 213, "symmetry": "Au", "relative_intensity": null, "raman_active": false, "kinetic_energy": "F 88%", "motion": "bends FeF₄ groups"}, {"frequency_cm-1": 213, "symmetry": "B2u (∥ b)", "relative_intensity": 23, "raman_active": false, "kinetic_energy": "F 62%, Fe 29%", "motion": "bends FeF₄ groups"}, {"frequency_cm-1": 215, "symmetry": "Ag", "relative_intensity": null, "raman_active": true, "kinetic_energy": "F 93%", "motion": "bends FeF₄ groups"}, {"frequency_cm-1": 222, "symmetry": "B1u (∥ c)", "relative_intensity": 56, "raman_active": false, "kinetic_energy": "F 85%"}, {"frequency_cm-1": 225, "symmetry": "B3g", "relative_intensity": null, "raman_active": true, "kinetic_energy": "F 99%", "motion": "bends FeF₄ groups"}, {"frequency_cm-1": 238, "symmetry": "B2u (∥ b)", "relative_intensity": 26, "raman_active": false, "kinetic_energy": "F 82%, Fe 15%", "motion": "bends FeF₄ groups"}, {"frequency_cm-1": 240, "symmetry": "B1u (∥ c)", "relative_intensity": 15, "raman_active": false, "kinetic_energy": "F 82%, Fe 15%", "motion": "bends FeF₄ groups"}, {"frequency_cm-1": 248, "symmetry": "B2g", "relative_intensity": null, "raman_active": true, "kinetic_energy": "F 99%"}, {"frequency_cm-1": 251, "symmetry": "B1g", "relative_intensity": null, "raman_active": true, "kinetic_energy": "F 99%"}, {"frequency_cm-1": 277, "symmetry": "B3u (∥ a)", "relative_intensity": 100, "raman_active": false, "kinetic_energy": "F 92%"}, {"frequency_cm-1": 301, "symmetry": "Au", "relative_intensity": null, "raman_active": false, "kinetic_energy": "F 100%"}, {"frequency_cm-1": 303, "symmetry": "B3g", "relative_intensity": null, "raman_active": true, "kinetic_energy": "F 100%"}, {"frequency_cm-1": 315, "symmetry": "B2g", "relative_intensity": null, "raman_active": true, "kinetic_energy": "F 100%", "motion": "stretches Fe–F antisymmetrically"}, {"frequency_cm-1": 316, "symmetry": "B1g", "relative_intensity": null, "raman_active": true, "kinetic_energy": "F 100%", "motion": "stretches Fe–F antisymmetrically"}, {"frequency_cm-1": 441, "symmetry": "Au", "relative_intensity": null, "raman_active": false, "kinetic_energy": "F 68%, Fe 32%", "motion": "stretches Fe–F antisymmetrically"}, {"frequency_cm-1": 444, "symmetry": "B1u (∥ c)", "relative_intensity": 53, "raman_active": false, "kinetic_energy": "F 66%, Fe 34%", "motion": "stretches Fe–F antisymmetrically"}, {"frequency_cm-1": 444, "symmetry": "B2u (∥ b)", "relative_intensity": 52, "raman_active": false, "kinetic_energy": "F 66%, Fe 34%", "motion": "stretches Fe–F antisymmetrically"}, {"frequency_cm-1": 455, "symmetry": "B3g", "relative_intensity": null, "raman_active": true, "kinetic_energy": "F 100%", "motion": "stretches Fe–F symmetrically"}, {"frequency_cm-1": 459, "symmetry": "Ag", "relative_intensity": null, "raman_active": true, "kinetic_energy": "F 99%", "motion": "stretches Fe–F symmetrically"}, {"frequency_cm-1": 478, "symmetry": "B3u (∥ a)", "relative_intensity": 85, "raman_active": false, "kinetic_energy": "F 65%, Fe 35%", "motion": "stretches Fe–F antisymmetrically"}]}, "ground_state": {"method": "r²SCAN+U", "program": "dft", "energy_above_hull_meV_per_atom": 49, "magnetic_order": "ferromagnetic", "kind_of_order_is_decided_in_this_method": false}, "notes_on_the_results": {"notes": ["The second strongest line, at 192 cm⁻¹, is 99% as strong as the strongest, so a small error could make them change places.", "The Born charges, as means over directions and each element's atoms, are 2.60 for Ba, 2.15 for Fe and −1.23 for F. A line's dipole needn't follow from the mean Born charges, since their principal values run from 1.27 to 2.61 for Fe and from −1.63 to −0.84 for F.", "The remaining notes are on the crystal's structure and ground state.", "The magnetic order is undecided, since the lowest states are too close to rank with confidence."]}, "run_times": {"this_property": ["r²SCAN+U finite-difference Γ-point phonons with their ground state (18 atoms, 36 k-points, spin-polarised): 3.4 min on 16 vCPUs (Intel Xeon).", "r²SCAN+U single point with Berry-phase polarisation (18 atoms, 4×4×4 k-mesh, spin-polarised): 22 s on 4 vCPUs (Intel Xeon).", "r²SCAN+U single point with Berry-phase polarisation, 14 runs (18 atoms, 4×4×4 k-mesh, spin-polarised): 15 to 47 s each on 16 vCPUs, summing to 7.0 min.", "HSE06 single point (18 atoms, 15 k-points, spin-polarised): 99 s on 16 vCPUs (Intel Xeon).", "HSE06 DFPT permittivity and Born charges with their ground state (18 atoms, 15 k-points, further k-points of its own for the field's response, spin-polarised): 3.5 min on 32 vCPUs (Intel Xeon).", "Together these used 5.1 vCPU-hours."]}}